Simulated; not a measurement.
{"formula": "CaFeCoAs2", "space_group": "I-4m2", "property": "magnetic moments under pressure", "method": {"name": "r²SCAN, from cells of slightly less and more volume with the shape and atoms relaxed, at 0 K", "program": "dft", "known_error": "In our tests of r²SCAN on three strongly magnetic metals, the net moment's fall with pressure was within 12% of the measured one in two of them, but three times too small in YFe₂, and in 29 crystals whose d ln m/d ln V was 1 or more, another meta-GGA found no magnetic order in half, and typically differed by a factor of two in the rest."}, "notes": ["The remaining notes are on the crystal's structure and ground state.", "r²SCAN puts the magnetic metals Cr, Fe and Co too low in energy beside many of their compounds, so one that has been made can seem unstable, most of all where that element is among its competing phases.", "r²SCAN can give a metal moments that are too large, or that the real one lacks, and can choose the wrong order."], "values": {"log_moment_slope_with_log_volume": 1.16, "hydrostatic_bulk_modulus_GPa": 57.6}, "structure": {"cell": {"a": 3.948, "c": 11.302}, "sites": [["Ca", "2a", 0, 0, 0], ["Fe", "2c", 0, 0.5, 0.25], ["Co", "2d", 0, 0.5, 0.75], ["As", "4e", 0, 0, 0.3643]], "relaxed_in": "r²SCAN", "starting_structure": "a calculated one from the Alexandria database"}, "ground_state": {"method": "r²SCAN", "program": "dft", "energy_above_hull_meV_per_atom": 98, "magnetic_order": "antiferromagnetic"}, "notes_on_the_results": {"notes": ["With 2% less and more volume (steps of 0.02 in ln V), and the shape and atoms relaxed, in the same magnetic order, the pressure changes by +1.16 and −1.14 GPa, which is a bulk modulus of 57.6 GPa. Each 1% of volume changes a by 0.11% and c by 0.77%.", "The integral of the spin density's size, which is 0.90 μB per atom, changes by −2.33% when squeezed and by +2.31% when stretched, so d ln m/d ln V is 1.16."]}, "run_times": {"this_property": ["r²SCAN relaxation in a fixed cell, 8 runs (10 atoms, 560 k-points, spin-polarised): from 22 s (1 step) to 56 s (3 steps) on 16 vCPUs, summing to 4.7 min."]}}